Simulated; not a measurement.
{"formula": "RbAgInF6", "space_group": "C2", "property": "a calculation that gave no result", "of": {"calculation": "magnetocrystalline anisotropy", "settings": {"functional": "r2SCAN", "self-consistent": false}}, "method": {"name": "magnetocrystalline anisotropy, for the crystal as relaxed in r²SCAN", "program": "dft"}, "notes": ["The remaining notes are on the crystal's structure and ground state.", "r²SCAN can choose the wrong magnetic order, or give one to a crystal that really has none."], "caution": "The crystal's structure or ground state is in some doubt; see the notes after the results.", "structure": {"cell": {"a": 5.975, "b": 9.748, "c": 5.936, "beta": 92.03}, "sites": [["Rb", "2a", 0, 0, 0], ["Ag", "2b", 0, 0.6747, 0.5], ["In", "2b", 0, 0.336, 0.5], ["F", "4c", 0.1312, 0.5054, 0.6857], ["F", "4c", 0.1574, 0.2049, 0.7199], ["F", "4c", 0.1967, 0.8259, 0.6751]], "relaxed_in": "r²SCAN", "starting_structure": "a calculated one from the Alexandria database"}, "ground_state": {"method": "r²SCAN", "program": "dft", "energy_above_hull_meV_per_atom": 61, "magnetic_order": "ferromagnetic", "kind_of_order_is_decided_in_this_method": false}, "notes_on_the_results": {"notes": ["The anisotropy is not settled, since second variation couldn't be solved, and self-consistent runs alone aren't made for an order of so low a symmetry. The finest k-mesh has 63 points, with a smearing of 0.05 eV.", "The remaining notes are on the crystal's structure and ground state.", "The magnetic order is undecided, since the lowest states are too close to rank with confidence.", "Without a U, the gap in r²SCAN of a compound with moments on an open d shell can be several times too narrow."]}, "run_times": {"this_calculation": ["r²SCAN single point with force-theorem magnetic anisotropy, stopped by an error (9 atoms, 63 k-points, spin-polarised): 32 s on 16 vCPUs (Intel Xeon).", "r²SCAN single point (9 atoms, 63 k-points, spin-polarised): 50 s on 4 vCPUs (Intel Xeon).", "pymatgen, Ewald sums of magnetic dipoles: 1 s on 4 vCPUs (Intel Xeon).", "Together these used 12 vCPU-minutes."]}}